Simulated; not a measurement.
{"formula": "Zr2Ni6Ga", "space_group": "P-3m1", "property": "relaxed structure and formation energy", "method": {"name": "r²SCAN", "program": "dft", "known_error": "On alloys and other crystals with few anions or none in our tests, it missed measured formation enthalpies by 0.05 eV per atom and volumes by 1.5% on average. Its competing phases and elements may have used any of our builds. Put on one zero, their energies agreed within 0.13 meV per atom in nine of ten, but about one magnetic run in fifty ended in another state."}, "notes": ["A learned potential took the relaxation's first steps, and DFT finished it. No distortion of lower symmetry was looked for, except any that an order of spins or orbitals brings, so the crystal may be unstable against one.", "The hull is built from a list of measured and predicted phases of these elements, in the same method. Most of those were relaxed by a learned potential and then loosely by DFT, which in a few left the potential's cell as it was.", "In our tests the cohesive energies of 22 transition metals missed by 0.4 eV per atom on average, and a compound carries its elements' errors in proportion.", "The states at the Fermi level are averaged over about 0.1 eV.", "The formation energy is relative to ω-Zr (lower in r²SCAN than its usual form), ferromagnetic fcc Ni and α-Ga.", "Our list of phases has no other structure of this formula, so none was compared."], "values": {"formation_energy_eV_per_atom": -0.415, "energy_above_hull_meV_per_atom": 68, "cohesive_energy_eV_per_atom": 5.1, "band_gap_eV": 0.0, "states_at_fermi_level_per_eV_per_atom": 0.54, "unenhanced_sommerfeld_coefficient_mJ_per_K2_per_mol_of_atoms": 1.26, "density_g_per_cm3": 8.39, "volume_Å3_per_atom": 13.29, "magnetic_order": "none", "dimensions_of_bonding": 3, "is_polar": false, "nearest_neighbours_Å": {"Ni–Ga": 2.36, "Zr–Ni": 2.68}, "neighbours": {"Zr": "12 Ni (6 at 2.68, 3 at 3.01 and 3 at 3.08 Å), 3 Ga at 3.05 Å and 3 Zr at 3.41 Å", "Ni": "1 Ga at 2.36 Å, 6 Ni (2 at 2.39, 2 at 2.40 and 2 at 2.66 Å) and 4 Zr (2 at 2.68, 1 at 3.01 and 1 at 3.08 Å)", "Ga": "6 Ni at 2.36 Å and 6 Zr at 3.05 Å [icosahedron]"}, "lowest_mixture_of_other_formulas": [{"formula": "ZrNi3", "space_group": "P6_3/mmc", "share_of_atoms": 0.541, "formation_energy_eV_per_atom": -0.441, "structure_is_from": "the Materials Project"}, {"formula": "Zr6Ni16Ga7", "space_group": "Fm-3m", "share_of_atoms": 0.42, "formation_energy_eV_per_atom": -0.557, "structure_is_by_analogy": true}, {"formula": "Ni3Ga", "space_group": "Pm-3m", "share_of_atoms": 0.039, "formation_energy_eV_per_atom": -0.278, "structure_is_from": "the Materials Project"}], "energy_above_that_mixture_meV_per_atom": 68}, "structure": {"cell": {"a": 5.045, "c": 5.428}, "sites": [["Zr", "2d", "1/3", "2/3", 0.1636], ["Ni", "6i", 0.1756, 0.8244, 0.6703], ["Ga", "1a", 0, 0, 0]], "relaxed_in": "r²SCAN", "before_relaxation": {"source": "a calculated one from the Alexandria database", "space_group": "P-3m1", "cell": {"a": 5.106, "c": 5.465}, "sites": [["Zr", "2d", "1/3", "2/3", 0.1623], ["Ni", "6i", 0.1758, 0.8242, 0.6713], ["Ga", "1a", 0, 0, 0]]}}, "notes_on_the_results": {"notes": ["No lower state came from starting with parallel spins."]}, "run_times": {"relaxation_and_ground_state": ["The learned potential PET-OMat, first guess at the structure, which DFT may not use (9 atoms): 7 s on 4 vCPUs (AMD EPYC).", "r²SCAN single point, 5 runs (9 atoms): from 5 s (336 k-points, light settings) to 10 s (900 k-points) on 4 vCPUs (AMD EPYC), summing to 39 s.", "r²SCAN relaxation (9 atoms, 448 k-points, 5 steps): 8 s on 16 vCPUs (Intel Xeon).", "r²SCAN single point with band energies (9 atoms, 486 k-points, bands at 195 k-points): 11 s on 16 vCPUs (Intel Xeon).", "Together these used 8.1 vCPU-minutes."]}}